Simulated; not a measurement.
{"formula": "Li2TcF7", "space_group": "C2/c", "property": "effective masses", "method": {"name": "r²SCAN without spin–orbit coupling or phonons, as the bare bands' conductivity masses, averaged over each edge's carriers at 300 K", "program": "The DFT code and BoltzTraP2 26.3.1"}, "notes": ["A carrier's mass is the harmonic mean over directions.", "The distance to the next band is the least at one k-point, among the states within 0.1 eV of the edge.", "The moments are held in their order, which a real crystal may have lost at 300 K. Another order, even of nearly the same energy, can halve or double a heavy mass.", "Values are capped at 50 mₑ. A heavier mass is only rough, and the interpolation's noise can make it far too light.", "The remaining notes are on the crystal's structure and ground state.", "r²SCAN can choose the wrong magnetic order, or give one to a crystal that really has none."], "caution": "Some of these results are doubtful; see the notes after them.", "values": {"electron_mass_mₑ": "over 50", "electron_masses_by_direction_mₑ": {"along b": "over 50", "at 10° from [10−1]": "over 50", "at 10° from [101]": "over 50"}, "electron_density_of_states_mass_mₑ": 26, "effective_density_of_conduction_states_at_300_K_per_cm3": 3.2e+21, "distance_to_the_next_conduction_band_of_its_spin_eV": 0.0, "hole_mass_mₑ": 36, "hole_masses_by_direction_mₑ": {"along c": 14, "along b": "over 50", "normal to the bc plane": "over 50"}, "hole_density_of_states_mass_mₑ": 19, "effective_density_of_valence_states_at_300_K_per_cm3": 2e+21, "distance_to_the_next_valence_band_of_its_spin_eV": 0.0}, "structure": {"cell": {"a": 9.247, "b": 6.208, "c": 9.269, "beta": 114.57}, "sites": [["Li", "8f", 0.0804, 0.2037, 0.1152], ["Tc", "4e", 0, 0.6865, 0.25], ["F", "4e", 0, 0.3683, 0.25], ["F", "8f", 0.0318, 0.0596, 0.8838], ["F", "8f", 0.1078, 0.404, 0.9658], ["F", "8f", 0.2047, 0.3221, 0.744]], "relaxed_in": "r²SCAN", "starting_structure": "a calculated one from the Alexandria database"}, "ground_state": {"method": "r²SCAN", "program": "dft", "energy_above_hull_meV_per_atom": 29, "magnetic_order": "antiferromagnetic"}, "notes_on_the_results": {"notes": ["Electrons: 68 mₑ along b, 160 at 10° from [10−1] and 390 at 10° from [101], with a harmonic mean of 130. Their density-of-states mass, with all bands and valleys, is 25.5 mₑ. At the edge's own wavevector, the next band of its spin lies 0.02 eV higher. Among the states within 0.1 eV of the edge, that vertical distance falls to zero.", "Holes: 14.1 mₑ along c, 100 along b and over 690 normal to the bc plane, with a harmonic mean of 36.5. Their density-of-states mass, with all bands and valleys, is 18.7 mₑ. At the edge's own wavevector, the next band of its spin lies 0.10 eV lower. Among the states within 0.1 eV of the edge, that vertical distance falls to zero.", "The gap of these bands, 2.19 eV, is well under HSE06's, 3.80, so their edges may be other states than the real ones, or have other shapes.", "The magnetic cell is twice as large as the crystal's primitive cell. That folds the bands, so the next band can be the same one, brought from another wavevector.", "The remaining notes are on the crystal's structure and ground state.", "Without a U, the gap in r²SCAN of a compound with moments on an open d shell can be several times too narrow."], "on_the_method": {"known_error": "We have no test on magnets or on bands as narrow as its electrons' and holes', whose masses depend strongly on the functional, and whose real carriers often hop as small polarons."}}, "run_times": {"this_property": ["r²SCAN single point with band energies, 4 runs (40 atoms, 90 k-points, spin-polarised): from 16 s (bands at 39 k-points) to 6.7 min (bands at 320 k-points) on 16 vCPUs, summing to 13 min.", "BoltzTraP2, band interpolation and Boltzmann transport (40 atoms, 20 bands, 97 irreducible k-points): 5 s on 4 vCPUs (Intel Xeon).", "Together these used 3.4 vCPU-hours."]}}